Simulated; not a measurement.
{"formula": "Na2PtIr2S6", "space_group": "C2/m", "property": "effective masses", "method": {"name": "r²SCAN without spin–orbit coupling or phonons, as the bare bands' conductivity masses, averaged over each edge's carriers at 300 K", "program": "The DFT code and BoltzTraP2 26.3.1", "known_error": "In our tests against HSE06 with spin–orbit coupling, r²SCAN's mean masses were 8% off for the electrons of 12 semiconductors and 13% off for the holes of nine, which were mostly too light."}, "notes": ["A carrier's mass is the harmonic mean over directions.", "The distance to the next band is the least at one k-point, among the states within 0.1 eV of the edge.", "Coordinates of k are in the reciprocal axes of the conventional cell.", "The remaining notes are on the crystal's structure and ground state.", "The gap in r²SCAN is typically 20 to 30% too narrow, by our tests."], "structure": {"cell": {"a": 6.223, "b": 10.81, "c": 6.713, "beta": 107.91}, "sites": [["Na", "4g", 0, 0.1648, 0], ["Pt", "2c", 0, 0, 0.5], ["Ir", "4h", 0, 0.3325, 0.5], ["S", "4i", 0.2724, 0, 0.3123], ["S", "8j", 0.2288, 0.1678, 0.6859]], "relaxed_in": "r²SCAN", "starting_structure": "a calculated one from the Alexandria database"}, "values": {"electron_mass_mₑ": 0.88, "electron_masses_by_direction_mₑ": {"at 13° from [101]": 0.75, "along b": 0.82, "at 8° from [10−1]": 1.1}, "electron_density_of_states_mass_mₑ": 2.2, "effective_density_of_conduction_states_at_300_K_per_cm3": 8.3e+19, "conduction_bottom_at": "near k = (0.27, 0.75, 0.22)", "distance_to_the_next_conduction_band_eV": 0.31, "hole_mass_mₑ": 1.3, "hole_masses_by_direction_mₑ": {"along b": 1.1, "at 6° from a": 1.2, "at 6° from the normal to the ab plane": 1.8}, "hole_density_of_states_mass_mₑ": 5.0, "effective_density_of_valence_states_at_300_K_per_cm3": 2.8e+20, "valence_top_at": "near k = (0.19, 0.53, 0.36)", "distance_to_the_next_valence_band_eV": 0.15}, "ground_state": {"method": "r²SCAN", "program": "dft", "energy_above_hull_meV_per_atom": 0, "magnetic_order": "none"}, "run_times": {"this_property": ["r²SCAN single point with band energies, 3 runs (11 atoms, 45 k-points): from 5 s (bands at 14 k-points) to 21 s (bands at 78 k-points) on 4 vCPUs, summing to 35 s.", "r²SCAN single point with band energies, 4 runs (11 atoms, 45 k-points): from 8 s (bands at 271 k-points) to 33 s (bands at 320 k-points) on 16 vCPUs, summing to 68 s.", "BoltzTraP2, band interpolation and Boltzmann transport (11 atoms, 5 bands, 576 irreducible k-points): 39 s on 4 vCPUs (AMD EPYC).", "Together these used 23 vCPU-minutes."]}}